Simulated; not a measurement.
{"formula": "La2RuAu3Al4", "space_group": "P-4m2", "property": "orbital make-up of the electronic states", "method": {"name": "r²SCAN, with Löwdin's projections of the states", "program": "our DFT code", "known_error": "In our tests on 61 crystals, our DFT code and VASP agreed within 0.05 eV on a centre and 1 point on a share nine times in ten, but another choice of orbitals often changes a share by 10 to 60% of itself, and typically moves a centre by 0.1 eV, or by 0.3 for an early metal's d and 0.7 for a metal's p."}, "notes": ["Our DFT code projects the states on free atoms' orbitals, made orthogonal by Löwdin's method, and our own script averages over energy, so counts and shares are approximate.", "A shell's centre is the mean energy of the middle 80% of its filled states, over all its element's atoms, and its marks are the means around their 10% and 90% points. Its count includes its share of the bonds, so a formally empty shell has one too.", "Energies are from the Fermi level, and states are counted down to −12 eV, or −17 for La 5d and Al 3p. A shell may have gaps between its marks, so its centre is a mean and needn't be a level. Weight in a distant band can pull a mark far out, and the centre too.", "Densities of states are of both spins, and are converged to about 5%, except beside narrow peaks and in dips. Those at the Fermi level are averaged over about 0.1 eV, so beside a steep edge they take in its tail.", "The rest of the states lies in shells that aren't named, such as most elements' outer s, or in no orbital, as between the atoms. Most metals' empty p shells aren't projected on, so their neighbours' counts and shares take in part of that weight.", "The d shell of La is wide enough to take in part of the neighbours' states, so its weight in the filled states and at the Fermi level can be too high.", "The f shell of La is empty in the free atom, so its count is mixed in from other states, and its weight in the filled states and at the Fermi level depends much on the projection.", "These states are calculated without spin–orbit coupling, which would split Au 5d."], "structure": {"cell": {"a": 4.357, "c": 10.611}, "sites": [["La", "2g", 0, 0.5, 0.247], ["Ru", "1a", 0, 0, 0], ["Au", "1b", 0.5, 0.5, 0], ["Au", "2g", 0, 0.5, 0.6343], ["Al", "1c", 0.5, 0.5, 0.5], ["Al", "1d", 0, 0, 0.5], ["Al", "2g", 0, 0.5, 0.8776]], "relaxed_in": "r²SCAN", "starting_structure": "a calculated one from the Alexandria database"}, "values": {"filled_shells": {"La 5d": {"electrons_per_atom": 2.1, "centre_eV": -2.44, "lower_mark_eV": -6.6, "upper_mark_eV": -0.3}, "La 4f": {"electrons_per_atom": 0.2, "centre_eV": -1.88, "lower_mark_eV": -5.7, "upper_mark_eV": -0.2}, "Ru 4d": {"electrons_per_atom": 7.6, "centre_eV": -1.99, "lower_mark_eV": -3.8, "upper_mark_eV": -0.9}, "Au 5d": {"electrons_per_atom": 9.5, "centre_eV": -5.61, "lower_mark_eV": -6.5, "upper_mark_eV": -4.4}, "Al 3p": {"electrons_per_atom": 2.2, "centre_eV": -2.99, "lower_mark_eV": -6.7, "upper_mark_eV": -0.5}}, "states_at_the_fermi_level_per_eV_per_atom": 0.47, "mean_states_per_eV_per_atom_in_ranges_from_the_fermi_level": {"−1.5 to 0 eV": 0.56, "−0.3 to 0 eV": 0.43, "0 to 0.3 eV": 0.53, "0 to 1.5 eV": 0.47}, "shares_at_the_fermi_level_percent": {"Al 3p": 36, "La 5d": 33, "Ru 4d": 12, "Au 5d": 5, "La 4f": 3, "the rest": 11}, "states_at_the_fermi_level_per_eV_per_atom_of_its_element": {"La 5d": 0.79, "La 4f": 0.072, "Ru 4d": 0.58, "Au 5d": 0.074, "Al 3p": 0.42}}, "ground_state": {"method": "r²SCAN", "program": "our DFT code", "energy_above_hull_meV_per_atom": 65, "magnetic_order": "none"}, "notes_on_the_results": {"notes": ["Within 1.5 eV of the Fermi level the density of states, per eV and atom and averaged over about 0.1 eV, is highest (0.68) at −0.55 eV. Within 1.5 eV of the Fermi level it is lowest (0.37) at +1.00 eV."]}, "run_times": {"this_property": ["Our DFT code, r²SCAN single point with density of states (10 atoms, 256 k-points, 1,575-point k-mesh for the density of states): 27 s on 16 vCPUs (AMD EPYC)."]}}